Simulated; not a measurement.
{"material": "amorphous Bi₄₄Ge₅Te₅₁ oxide", "nominal_atomic_percent": {"Bi": 15.83, "Ge": 1.8, "O": 64.03, "Te": 18.35}, "how_its_cells_were_made": "The learned potential PET-MAD-S 1.6 cooled 6 melts of about 101 atoms (starting temperature 3500 to 4200 K) at 77 to 92 K/ps, with its pressure corrected to DFT's, to 45% of their starting temperature, and then to 300 K in a few ps. VASP, in r²SCAN+rVV10 without spin, then relaxed each glass's atoms and volume at 0 K. Springs kept the hot anions from pairing. So fast a quench leaves more disorder than a real glass has, and the composition may really crystallise or unmix.", "cell": "Number 4 of 6. One cell's values scatter about the glass's.", "atoms_in_the_cell": {"Bi": 16, "Ge": 1, "O": 64, "Te": 19}, "structure": {"method": "A learned potential's quench, last relaxed in r²SCAN+rVV10 by our DFT code.", "cubic_cell_side_angstrom": 11.8, "positions_angstrom": {"Bi": [[7.22, 6.61, 2.19], [3.66, 9.32, 5.63], [9.24, 1.94, 0.73], [2.65, 5.21, 9.32], [5.38, 5.83, 6.62], [6.18, 3.23, 3.5], [9.82, 1.57, 5.62], [0.67, 4.1, 6.69], [4.3, 1.26, 9.49], [8.35, 11.09, 2.85], [9.1, 5.09, 7.81], [11.71, 2.24, 9.5], [9.29, 7.74, 5.19], [1.09, 3.72, 3.34], [10.39, 10.44, 7.74], [4.3, 4.25, 1.01]], "Ge": [[5.33, 9.21, 2.65]], "O": [[7.43, 0.82, 1.55], [10.71, 3.74, 7.81], [10.08, 5.68, 5.81], [4.19, 9.41, 11.27], [4.36, 2.11, 7.34], [8.16, 9.83, 6.45], [9.17, 8.96, 8.84], [8.77, 1.13, 3.89], [3.48, 1.88, 0.15], [1.34, 9.19, 4.69], [3.46, 5.63, 7.46], [9.13, 0.39, 8.36], [10.38, 6.65, 3.38], [5.23, 1.23, 4.66], [4.51, 3.94, 9.93], [1.63, 3.46, 8.56], [2.53, 5.36, 2.51], [6.02, 5.66, 11.47], [8.24, 1.68, 10.65], [5.42, 3.8, 5.43], [5.94, 2.77, 0.85], [7.97, 7.17, 6.99], [1.77, 0.78, 9.71], [10.83, 8.44, 11.13], [8.92, 8.36, 1.67], [6.04, 6.16, 8.86], [11.45, 10.84, 9.66], [2.46, 2.23, 5.0], [7.89, 5.97, 4.41], [9.92, 6.33, 9.43], [10.01, 6.09, 0.64], [4.67, 10.13, 4.06], [11.01, 8.18, 6.74], [1.58, 1.94, 2.2], [0.36, 1.67, 6.69], [0.68, 6.01, 7.94], [6.44, 8.09, 3.46], [11.06, 11.26, 5.22], [10.31, 3.73, 10.92], [1.13, 5.89, 4.78], [1.4, 8.57, 8.61], [2.54, 11.56, 5.27], [11.39, 4.06, 1.75], [1.1, 3.01, 11.3], [3.67, 11.08, 8.6], [4.12, 2.89, 2.94], [6.41, 3.96, 7.73], [5.73, 0.3, 11.1], [10.94, 3.21, 4.7], [2.71, 11.04, 1.14], [6.14, 10.52, 1.81], [5.58, 5.09, 2.55], [9.03, 10.66, 11.05], [3.55, 7.29, 4.67], [3.59, 6.8, 11.29], [9.93, 11.77, 1.58], [10.85, 1.01, 11.33], [1.2, 11.0, 7.52], [10.75, 9.39, 3.28], [5.56, 8.38, 6.56], [3.66, 8.62, 2.14], [5.86, 7.9, 1.01], [6.44, 1.26, 8.66], [8.46, 3.52, 5.63]], "Te": [[6.3, 4.56, 9.85], [9.25, 7.83, 10.38], [1.89, 10.63, 9.29], [10.64, 7.71, 1.83], [1.01, 7.64, 7.02], [2.09, 0.92, 6.74], [5.55, 0.79, 1.08], [11.43, 4.88, 0.06], [1.7, 1.36, 0.39], [2.71, 9.27, 0.62], [5.23, 7.64, 11.04], [3.54, 1.14, 3.81], [9.33, 4.6, 4.32], [10.79, 10.87, 11.57], [7.12, 8.79, 7.59], [0.34, 10.55, 3.87], [2.07, 6.93, 3.54], [6.06, 2.36, 6.67], [7.74, 0.17, 9.66]]}}, "density": {"method": "The volume that VASP's r²SCAN+rVV10 gave after the learned potential's quench.", "known_error": "It was 4% from the measured density (root mean square) in 45 oxide glasses and dense films.", "g_per_cm3": 6.94}, "thermal_conductivity": {"method": "Calculated by the harmonic theory of Allen and Feldman, in r²SCAN+rVV10 without spin, by our plane-wave PAW DFT code. That relaxed the cell's atoms again at its volume, to 0.003 eV/Å, and found its force constants by perturbation theory, at 500 eV and Γ. They were interpolated to 4×4×4 wavevectors, with the long-ranged forces of the Born charges. A mode's diffusivity sums its couplings to the others by the heat flux, and we gave that sum's delta function a Gaussian's standard deviation of 0.82 meV, which is four spacings of the lower half of the modes. The modes have Bose–Einstein statistics, and the structure is frozen at every temperature. Anharmonicity, the long free paths of sound waves, any electrons' heat and a film's interfaces are left out.", "known_error": "It usually reads low, and it failed its check on films. For about 55 bulk oxide glasses at room temperature, it gave a median 0.8 of the measured value, and 0.65 to 1.1 for eight in ten. About a quarter of those were measured as diffusivities, which we multiplied by our own heat capacities. For 19 oxide and nitride films the median was 0.8 too, but that range was 0.5 to 1.6, and it predicted the changes between one laboratory's films no better than assuming none. In–Zn and In–Ga–Zn oxides read 0.45 to 0.75, and no oxide of Hf or Zr could be checked. Other temperatures are nearly unchecked, and the cold values can be much lower still, as Si₃N₄'s was at 100 K.", "at_300_k_w_per_m_k": 0.496, "along_x_y_and_z_at_300_k_w_per_m_k": [0.455, 0.539, 0.494], "by_temperature_w_per_m_k": {"100 K": 0.287, "150 K": 0.37, "200 K": 0.428, "250 K": 0.468, "300 K": 0.496, "400 K": 0.531, "500 K": 0.55, "600 K": 0.562}}, "dielectric_response": {"method": "Perturbation theory in r²SCAN+rVV10 by our DFT code, on a shifted 2×2×2 mesh, with the ions' part from the harmonic modes at Γ. One soft mode can dominate that part in a cell.", "known_error": "These weren't themselves checked against measurements. In 356 oxide cells both constants were a median 2% above those of a method in VASP, whose static constant erred by about 25% against measured oxides. That one was 1.6 to 1.8 times too high for five of nine films with much La or Zr, and only 0.4 to 0.6 of the four highest measured constants, those of Nb₂O₅, SrTa₂O₆, LaLuO₃ and a bismuth borate.", "electronic_dielectric_constant": 4.89, "static_dielectric_constant": 53.0, "mean_born_charges_e": {"Bi": 4.32, "Ge": 4.16, "O": -2.36, "Te": 4.1}}, "run_times": ["r²SCAN+rVV10 relaxation, perturbation theory with a field and Allen–Feldman sums in our DFT code (100 atoms): 872 s on 16 vCPUs (AMD EPYC)."]}